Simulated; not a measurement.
{"formula": "Li2MnSnBr6", "space_group": "R3", "property": "band gap", "method": {"name": "HSE06, without phonons or spin–orbit coupling, but for the values that name the coupling", "program": "dft", "known_error": "We have no test on such magnets, and in our tests on 44 magnetic insulators of 3d metals HSE06 missed the measured gap by 0.7 eV on average."}, "notes": ["Whether the gap is direct is judged in the zone of the magnetic cell, which is twice as large as the crystal's primitive cell and folds its bands.", "Excitations within a partly filled d shell can absorb light far below this gap.", "That is with the moments along c, and is only an estimate, since a magnet's band edges may be other states in the two methods.", "The remaining notes are on the crystal's structure and ground state.", "r²SCAN+U+rVV10 can choose the wrong magnetic order, or give one to a crystal that really has none."], "values": {"band_gap_eV": 3.74, "gap_type": "indirect", "least_direct_gap_eV": 3.89, "band_gap_with_spin_orbit_eV": 3.62, "sizes_of_the_largest_moments_within_atomic_spheres_μB": {"Mn": 4.56}}, "structure": {"cell": {"a": 6.914, "c": 19.048}, "sites": [["Li", "3a", 0, 0, 0], ["Li", "3a", 0, 0, 0.4943], ["Mn", "3a", 0, 0, 0.6858], ["Sn", "3a", 0, 0, 0.191], ["Br", "9b", 0.0019, 0.3382, 0.7548], ["Br", "9b", 0.0139, 0.631, 0.2611]], "relaxed_in": "r²SCAN+U+rVV10 (U = 1.7 eV on Mn)", "starting_structure": "a calculated one from the Alexandria database"}, "ground_state": {"method": "r²SCAN+U+rVV10", "program": "dft", "energy_above_hull_meV_per_atom": 40, "band_gap_eV": 3.23, "band_gap_with_spin_orbit_eV": 3.11, "magnetic_order": "antiferromagnetic"}, "notes_on_the_results": {"notes": ["The gap with spin–orbit coupling is HSE06's, less the 0.12 eV that the coupling takes from the gap in r²SCAN+U+rVV10 on this structure."]}, "run_times": {"this_property": ["HSE06 single point with band energies (20 atoms, 12 k-points, bands at 11 k-points, spin-polarised): 2.2 min on 16 vCPUs (Intel Xeon)."]}}